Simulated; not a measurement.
{"molecule": "WHCl2", "what": "The cross section and rate for the ionisation of dichlorohydridotungsten by electrons, with its polarisability, in the gas", "formula": "HCl2W", "about": "Each species is calculated as one molecule in vacuum, in its lowest form found. Molecules are chosen to fill series, and some have never been made.", "series": ["The ions of MHCl2, in the gas", "The ions of WCl2X, in the gas", "The ions of WHX2, in the gas", "The ions of WHₙCl2, in the gas", "The ions of WH₃₋ₙClₙ, in the gas", "The ions of WHClₙ, in the gas"], "method": {"structure": "The lowest form found of the neutral, a quartet, from starts that the learned potential OrbMol-v2 proposed. It was relaxed in ωB97X-D3(BJ), in PySCF.", "cross_section": "The binary-encounter-Bethe (BEB) model of Kim and Rudd (Phys. Rev. A 50, 3954), a formula with no fitted constant, on the binding and kinetic energies of Hartree–Fock orbitals from PySCF 2.15.1. Those are in def2-TZVP. The level with the largest share (94%) of the orbital that ωB97X-D3(BJ)'s ion lacks is moved to ωB97M-V's vertical ionisation energy, as is any that lies above that, and the others keep Hartree–Fock's energies, which are often too deep. The rates depend strongly on those levels, so they're rougher than the peak. It's the total over all the ions that a collision gives, but leaves out excitation followed by autoionisation. Orbitals of like energies are listed together. Atoms beyond Ne have that basis uncontracted, and SBKJC core potentials, after Huo and Kim (Chem. Phys. Lett. 319, 576). Ionisation from those cores is left out.", "on_G₀W₀'s_levels": "The same sum, on ωB97X-D3(BJ)'s orbitals in that basis, with their binding energies from PySCF's G₀W₀ (density-fitted, by analytic continuation), and with no level moved. Each estimates a band of the photoelectron spectrum, without spin–orbit coupling, though beyond about 20 eV a real band often breaks up into satellites. Levels that DFT puts deeper than 40 eV only keep DFT's energies, and are marked so. A level's make-up is Löwdin's, in the free atoms' orbitals. Each spin has levels of its own, which only roughly stand for the ion's multiplets.", "dipole_and_polarisability": "ωB97M-V without its VV10 term, in PySCF, with all electrons in x2c-TZVPPall and diffuse functions. The polarisability is the electronic part alone, from the dipole in small static fields."}, "checks_against_measurements": ["On 1 measured peak cross section of a transition metal's compound, BEB on Hartree–Fock's levels is off by 0.30 Å² (2.0%), but that is too few to judge. BEB on G₀W₀'s levels is off by 9.7%.", "The rates, and the cross sections away from the peak, aren't checked.", "On 23 measured first photoelectron bands of transition metals' compounds (mostly closed shells), G₀W₀ is off by a mean of 0.25 eV (2.6%) and at most 0.7 eV, which passes the limit of 5% that was set beforehand. Their deeper levels aren't checked.", "On 16 measured polarisabilities (of hydrides, halides, three metallocenes and OsO4), ωB97M-V is off by a mean of 0.31 Å³ (3.6%), which passes the limit of 6% that was set beforehand, as do its trends. It had no case like this one, so this counts as unchecked."], "vertical_ionisation_energy_eV": {"ωB97M-V": 8.46, "PBE0-D3(BJ)": 8.42, "r²SCAN-D4": 8.26, "B2GP-PLYP-D3(BJ)": 8.3, "CCSD(T)": 8.36}, "Hartree–Fock_orbitals_[binding_eV,kinetic_eV,electrons]": [[10.0, 42.9, 1, "moved to the ionisation energy"], [11.0, 36.0, 1], [11.1, 42.6, 1], [12.8, 22.0, 3], [13.1, 22.7, 3], [13.8, 21.8, 1], [13.8, 25.7, 1], [14.1, 24.1, 1], [14.3, 27.1, 2], [14.7, 28.5, 1], [15.3, 24.6, 2], [29.6, 15.7, 4], [51.0, 51.5, 1], [53.2, 50.0, 2], [56.7, 49.4, 2], [57.9, 48.7, 1], [93.4, 37.0, 1], [96.6, 36.2, 1]], "BEB_cross_section_Å²": {"10 eV": 0.127, "12 eV": 0.377, "15 eV": 1.54, "20 eV": 4.49, "30 eV": 8.1, "50 eV": 10.8, "70 eV": 11.2, "100 eV": 10.8, "200 eV": 8.45, "500 eV": 4.9, "1000 eV": 2.95}, "its_peak": {"eV": 70, "Å²": 11.2}, "BEB_rate_coefficient_for_Maxwellian_electrons_m³_per_s": {"kT = 2 eV": {"value": 2.8e-16, "with_the_methods'_highest_and_lowest_ionisation_energies": [2.8e-16, 3e-16]}, "kT = 3 eV": {"value": 2.3e-15, "with_the_methods'_highest_and_lowest_ionisation_energies": [2.3e-15, 2.4e-15]}, "kT = 5 eV": {"value": 1.5e-14, "with_the_methods'_highest_and_lowest_ionisation_energies": [1.5e-14, 1.6e-14]}, "kT = 10 eV": {"value": 8.1e-14, "with_the_methods'_highest_and_lowest_ionisation_energies": [8.1e-14, 8.2e-14]}}, "on_G₀W₀'s_levels": {"G₀W₀_levels_[binding_eV,kinetic_eV,electrons,make-up]": [[8.3, 44.5, 1, "67% W 5d, 32% Cl 3p"], [9.1, 43.1, 1, "87% W 5d"], [9.4, 36.1, 1, "75% W 5d, 23% W 6s"], [12.0, 21.9, 2, "50% Cl 3p, 38% H 1s"], [12.4, 23.1, 4, "95% Cl 3p"], [12.8, 23.3, 2, "70% Cl 3p"], [13.3, 25.7, 3, "62% Cl 3p, 27% W 5d"], [13.6, 28.0, 1, "78% Cl 3p"], [14.3, 24.8, 2, "75% Cl 3p"], [25.0, 15.8, 4, "91% Cl 3s"], [47.5, 51.0, 1, "100% W 5p", "DFT's"], [49.0, 49.9, 2, "98% W 5p", "DFT's"], [50.6, 49.6, 3, "99% W 5p", "DFT's"], [85.3, 37.2, 2, "98% W 5s", "DFT's"]], "BEB_cross_section_Å²": {"10 eV": 0.238, "12 eV": 0.689, "15 eV": 2.54, "20 eV": 5.85, "30 eV": 9.82, "50 eV": 12.6, "70 eV": 12.9, "100 eV": 12.3, "200 eV": 9.49, "500 eV": 5.45, "1000 eV": 3.27}, "its_peak": {"eV": 66, "Å²": 13.0}, "BEB_rate_coefficient_for_Maxwellian_electrons_m³_per_s": {"kT = 2 eV": 4.6e-16, "kT = 3 eV": 3.4e-15, "kT = 5 eV": 2.1e-14, "kT = 10 eV": 1e-13}, "agreement": "Its first level, at 8.33 eV, is 2% below ωB97M-V's vertical ionisation energy without its spin–orbit shift. Its peak is 15% above that on Hartree–Fock's levels, and its rate at kT = 3 eV is 50% above theirs."}, "in_ωB97M-V": {"dipole_moment_D": 0.37, "mean_polarisability_Å³": 10.7}, "atoms_in_ωB97X-D3(BJ)_Å": "W 0.000 0.000 0.000; H -0.485 -1.542 -0.580; Cl -0.905 1.778 -1.048; Cl 1.493 -0.007 1.687", "run_times": ["ωB97X-D3(BJ) relaxations of a neutral species, with its vibrations, and its single points in four functionals and with spin–orbit coupling, and its ions at that structure, its Hartree–Fock orbitals and its dipole in small fields, in PySCF (4 atoms): 945 s on 4 vCPUs (AMD EPYC).", "ωB97X-D3(BJ) single points of a neutral and its cation, with the neutral's Hartree–Fock orbitals and G0W0 levels, in PySCF (4 atoms): 28 s on 4 vCPUs (AMD EPYC)."]}